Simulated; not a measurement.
{"formula": "MnGa2MoO6", "space_group": "C2/c", "property": "Bader charges", "method": {"name": "r²SCAN+U (U = 1.7 eV on Mn and 2.7 eV on Mo), with Bader's analysis of the density", "program": "our DFT code", "known_error": "In our tests on over 100 crystals, our DFT code's and VASP's mean charges of an element differed by 0.01 e in the median, and by about 0.3 e at most, in perchlorates, where our DFT code's match a calculation with all the electrons."}, "notes": ["Sites are numbered by element in the order of the structure's list, and are given only where an element's atoms differ by 0.05 e or more.", "A Bader charge is not an oxidation state: in a salt it's usually smaller, and in an alloy it also counts how the atoms share the space.", "Our own script averages the atoms' charges, and gives any maximum of the density on a bond between two like atoms of a non-metal or metalloid to those atoms.", "The remaining notes are on the crystal's structure and ground state.", "The gap in r²SCAN+U may be too narrow, but a U on Mo or W can also open a gap in a crystal that is really a metal.", "r²SCAN+U can choose the wrong magnetic order, or give one to a crystal that really has none."], "caution": "The crystal's structure or ground state is in some doubt; see the notes after the results.", "structure": {"cell": {"a": 9.718, "b": 9.221, "c": 5.307, "beta": 99.38}, "sites": [["Mn", "4e", 0, 0.086, 0.25], ["Ga", "8f", 0.1902, 0.407, 0.3017], ["Mo", "4e", 0, 0.7288, 0.25], ["O", "8f", 0.1081, 0.2613, 0.0984], ["O", "8f", 0.118, 0.1021, 0.6354], ["O", "8f", 0.1359, 0.4219, 0.623]], "relaxed_in": "r²SCAN+U (U = 1.7 eV on Mn and 2.7 eV on Mo)", "starting_structure": "a calculated one from the Alexandria database"}, "values": {"mean_charges_e": {"Mn": 1.55, "Ga": 1.94, "Mo": 2.4, "O": -1.3}, "charges_of_unlike_sites_e": {"O1": -1.27, "O2": -1.34, "O3": -1.31}, "mean_basin_volumes_Å3": {"Mn": 9.7, "Ga": 8.8, "Mo": 10.6, "O": 13.2}}, "ground_state": {"method": "r²SCAN+U", "program": "our DFT code", "energy_above_hull_meV_per_atom": 56, "magnetic_order": "antiferromagnetic"}, "notes_on_the_results": {"notes": ["The remaining notes are on the crystal's structure and ground state.", "In rougher runs, whose k-points may differ, another magnetic order has nearly the lowest one's energy, and a gap in r²SCAN+U that is about 0.4 eV narrower."]}, "run_times": {"this_property": ["Our DFT code, r²SCAN+U single point with Bader charges (20 atoms, 180 k-points, spin-polarised): 58 s on 16 vCPUs (AMD EPYC)."]}}